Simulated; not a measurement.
{"formula": "HgCd3Br8", "space_group": "R-3m", "property": "refractive index and optical absorption", "method": {"name": "r²SCAN+rVV10 by independent particles, moved to HSE06's gap, without excitons, local fields, phonons or spin–orbit coupling", "program": "dft", "known_error": "In our tests on 54 crystals with direct gaps over 1.2 eV, it missed the refractive index measured below the gap by 3% on average, while Abbe numbers were about a quarter too high, and absorption near the edge was often only half the measured."}, "notes": ["Local fields would lower the index and the absorption most for light polarised perpendicular to its layers. In our tests on four layered semiconductors, that index less the one within the layers was 0.2 to 0.6 too high, so a large birefringence may be half the real one, and a small one many times too small or of the wrong sign. If p, d or f levels of Hg form a band edge, spin–orbit coupling mixes them, which can brighten a weak or forbidden transition, though not one that parity forbids, and can shrink the spread between polarisations.", "The onsets share the error of HSE06's gap. In our tests on 31 oxides and halides of Zn, Cd, Ga, In, Ge, Sn or Sb, HSE06's gap was nearly always narrower than the measured one, by 0.55 eV on average.", "The remaining notes are on the crystal's structure and ground state.", "The gap of a halide in r²SCAN+rVV10 is typically 25 to 35% too narrow, by our tests."], "caution": "Some of these results are doubtful; see the notes after them.", "structure": {"cell": {"a": 7.99, "c": 18.865}, "sites": [["Hg", "3a", 0, 0, 0], ["Cd", "9e", 0.5, 0, 0], ["Br", "6c", 0, 0, 0.2504], ["Br", "18h", 0.1645, 0.8355, 0.5832]], "relaxed_in": "r²SCAN+rVV10", "starting_structure": "a calculated one from the Alexandria database"}, "values": {"refractive_index_at_long_wavelengths": 2.04, "electronic_permittivity": 4.17, "refractive_index_at_589_nm": 2.11, "refractive_index_at_589_nm_by_polarisation": {"across c": 2.12, "along c": 2.09}, "birefringence_at_long_wavelengths": 0.034, "birefringence_at_589_nm": 0.035, "abbe_number": 21, "onset_of_direct_absorption_at_1_per_μm_eV": 3.46, "onset_above_band_gap_eV": 0.53, "onset_of_direct_absorption_at_10_per_μm_eV": 4.52, "direct_absorption_at_589_nm_per_μm": 0, "efficiency_of_an_ideal_solar_cell_0.5_μm_thick_by_direct_absorption_percent": 1.4}, "ground_state": {"method": "r²SCAN+rVV10", "program": "dft", "energy_above_hull_meV_per_atom": 6, "magnetic_order": "none"}, "notes_on_the_results": {"notes": ["Every transition is moved up by 0.71 eV, which makes the least direct gap 2.93 eV, as in HSE06. That is also its band gap.", "The transition across r²SCAN+rVV10's least direct gap, at Γ, is forbidden or nearly so: its Kane energy 2|p|²/m is under 0.01 eV. The first transition at that point whose mean Kane energy is 1 eV or more lies 0.45 eV higher.", "Direct absorption that is under 1 per μm, but can still matter in a thick piece, begins at the least direct gap of 2.93 eV.", "Some polarisation reaches 1 per μm at 3.38 eV, and at 3.64 eV all of them do, a spread of 0.27 eV. By axis, it is first reached at 3.64 eV across c and 3.38 eV along c.", "Up to 10 eV, the mean ε₂, smoothed by 0.1 eV, has peaks of 3.6 at 5.3 eV, 6.1 at 6.6 eV and 6.4 at 8.0 eV.", "Sunlight (AM1.5G) offers 2.3 mA/cm² above the band gap of 2.93 eV, of which a film 500 nm thick on a mirror, with no reflection at its front, absorbs 0.6. With only the radiative loss of a perfect absorber with that gap, a film's efficiency would be 1.4%.", "Spin–orbit coupling, which is left out, narrows the least direct gap by 0.09 eV, and may move the onsets by as much.", "The remaining notes are on the crystal's structure and ground state.", "The crystal's relaxation began in space group C2/m with 12 atoms in the primitive cell, and ended within 0.03 Å of the higher symmetry of space group R-3m."]}, "run_times": {"this_property": ["HSE06 single point with band energies (12 atoms, 3×3×3 k-mesh, bands at 7 k-points): 44 s on 16 vCPUs (Intel Xeon).", "r²SCAN+rVV10 single point with independent-particle optics (12 atoms, 48 k-points, 130 bands, k·p interpolation between the k-points): 1.9 min on 4 vCPUs (Intel Xeon).", "r²SCAN+rVV10 single point with independent-particle optics (12 atoms, 48 k-points, 1 k-point for the optics, 23 empty bands): 46 s on 4 vCPUs (Intel Xeon).", "Together these used 23 vCPU-minutes."]}}